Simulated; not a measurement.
{"property": "migration barrier of a dopant or an impurity", "host": "TiSi2", "host_structure": "C54", "guest": "Al", "defect": "Al on a site of Ti, paired with a vacancy of Ti", "definition": "The highest point of the lowest path that was found on which the guest can travel without end in at least one direction, counted from the defect's lowest form (a form is a relaxed local minimum). As for diffusion in equilibrium, the path needn't pass through that form, though a guest that starts there has to get out of it first. Only paths on which the vacancy stays within 4.9 Å of the guest's site count, so the path has any way that the vacancy needs round the guest as well as their exchange. At most one host atom may be on a site of another element, and it has to stay near the guest. It leaves out the energy to form the vacancy.", "method": "Plane-wave PAW DFT in our DFT code, on the host's r²SCAN lattice, with the supercell fixed and all atoms free. Forms were relaxed from many starts and joined by climbing-image elastic bands, in r²SCAN at 420 eV, in 96 sites with 2×2×2 k-points. In all it took 56 relaxations and 88 bands in r²SCAN. r²SCAN's barrier is from single points on the deciding structures, at 520 eV with 4×4×4 k-points. It has no spin polarisation. There is no zero-point, thermal, spin–orbit or added dispersion term.", "known_errors": "r²SCAN missed 10 measured activation energies of solutes in Cu and Al by 0.23 eV on average (at worst 0.56 too low). No other host was checked. The search can miss a lower form or path. A second one, with other random starts and twice the effort, moved 3 of 97 barriers by over 0.1 eV. VASP, on the same structures, came within 0.02 eV of 18 r²SCAN barriers of closed-shell defects in hosts with a gap, on average, and 0.11 at worst.", "migration_barrier_eV": {"r2SCAN": 4.05}, "r2SCAN_barrier_is_for_travel": "within the (0 0 1) plane, to within about 0.05 eV", "directions": {"about": "These are r²SCAN's as relaxed, and those by extent count from form A. Directions and planes are in the conventional cell, and stand for their equivalents, which together may span more dimensions than one path does. All but the lowest had a lighter search, and so are upper bounds.", "r2SCAN_barriers_by_extent_of_travel_eV": {"along [1 1 0]": 3.98, "within the (0 0 1) plane": 4.02, "in all three dimensions": 4.05}}, "path": {"about": "Structures and energies here are r²SCAN's as relaxed, before the final single points, and energies count from form A. A letter stands for all of a form's copies by symmetry, and a hop may be taken either way. Up to five of the lowest forms are listed, with those on the path. Other atoms than those named may lie well off their sites.", "forms": {"A": {"r2SCAN_energy_eV": 0.0, "is": "Al on a site of Ti, with a site of Ti empty 3.2 Å from its own. Nearest to the guest are 10 Si at 2.57 to 2.90 Å and 3 Ti at 3.11 to 3.20 Å."}, "B": {"r2SCAN_energy_eV": 0.11, "is": "Al on a site of Ti, with a site of Ti empty 4.7 Å from its own. Nearest to the guest are 4 Si at 2.59 to 2.61 Å, 6 Si at 2.81 to 2.93 Å and 4 Ti at 3.14 to 3.23 Å."}, "C": {"r2SCAN_energy_eV": 0.15, "is": "Al on a site of Ti, with a site of Ti empty 4.9 Å from its own. Nearest to the guest are 10 Si at 2.59 to 2.91 Å and 3 Ti at 3.13 to 3.17 Å."}, "D": {"r2SCAN_energy_eV": 0.21, "is": "Al on a site of Ti, with a site of Ti empty 4.8 Å from its own. Nearest to the guest are 4 Si at 2.59 to 2.61 Å, 6 Si at 2.82 to 2.93 Å and 4 Ti at 3.14 to 3.21 Å."}, "E": {"r2SCAN_energy_eV": 0.26, "is": "Al on a site of Ti, with a site of Ti empty 4.8 Å from its own. Nearest to the guest are 4 Si at 2.61 Å, 6 Si at 2.84 to 2.88 Å and 4 Ti at 3.16 to 3.18 Å."}, "F": {"r2SCAN_energy_eV": 1.68, "is": "Al on a site of Si, with a site of Ti empty 2.8 Å from its own, and a host atom on another element's site. Nearest to the guest are 4 Si at 2.57 to 2.67 Å, 2 Ti at 2.59 Å, 1 Ti at 2.88 Å and 4 Si at 2.95 to 3.04 Å."}, "G": {"r2SCAN_energy_eV": 1.73, "is": "Al on a site of Si, with a site of Ti empty 2.7 Å from its own, and a host atom on another element's site. Nearest to the guest are 5 Si at 2.55 to 2.80 Å, 2 Ti at 2.60 to 2.62 Å, 1 Ti at 2.85 Å and at least 4 Si at 3.06 to 3.11 Å."}}, "hops": [{"hop": 1, "between": ["A", "A"], "largest_moves": "Al by 3.3 Å", "r2SCAN_energies_along_it_eV": [0.0, 0.21, 0.72, 1.2, 1.39, 1.17, 0.69, 0.2, 0.0]}, {"hop": 2, "between": ["A", "D"], "largest_moves": "Ti by 3.3 Å", "r2SCAN_energies_along_it_eV": [0.0, 0.53, 2.18, 3.49, 3.98, 3.74, 3.01, 1.45, 0.49, 0.21], "is_the_highest": true}, {"hop": 3, "between": ["D", "F"], "largest_moves": "Si by 2.8 Å and Al by 2.5 Å", "r2SCAN_energies_along_it_eV": [0.21, 0.45, 0.91, 1.6, 2.05, 2.27, 2.04, 1.79, 1.71, 1.68]}, {"hop": 4, "between": ["G", "F"], "largest_moves": "Si by 2.9 Å and Si by 2.9 Å", "r2SCAN_energies_along_it_eV": [1.73, 1.83, 2.66, 3.47, 3.56, 3.61, 3.4, 2.25, 1.76, 1.68]}, {"hop": 5, "between": ["D", "G"], "largest_moves": "Si by 3.0 Å and Al by 2.7 Å", "r2SCAN_energies_along_it_eV": [0.21, 0.48, 1.22, 1.87, 2.06, 1.99, 1.92, 1.85, 1.76, 1.73]}], "a_sequence_of_hops_that_repeats": [1, 2, 3, 4, 5, 2], "at_the_highest_saddle": "Nearest to the guest are 8 Si at 2.54 to 2.72 Å, 2 Ti at 2.88 to 2.91 Å and at least 2 Si at 3.11 to 3.16 Å."}, "r2SCAN_as_relaxed_by_sites_in_the_supercell_eV": {"96": 3.98}, "structures": {"about": "The cells are the host's r²SCAN ones. The atoms are those within 4.5 Å of the guest, in Å from it, as r²SCAN relaxed them. The saddle needn't lie beside the lowest form.", "space_group": "Fddd (70)", "conventional_cell_ang": [[4.78, 0.0, 0.0], [0.0, 8.231, 0.0], [0.0, 0.0, 8.519]], "supercell_ang": [[0.0, 8.231, -8.519], [0.0, -8.231, -8.519], [-9.56, 8.231, 0.0]], "lowest_form": ["Al 0.00 0.00 0.00", "Si 1.20 0.68 2.16", "Si 1.23 -0.84 -2.15", "Si -1.23 -0.84 2.16", "Si -1.25 0.76 -2.19", "Si -2.47 1.31 0.03", "Si 2.46 1.33 -0.03", "Si -0.01 2.83 0.00", "Si -2.39 -1.55 -0.11", "Si 2.47 -1.47 0.03", "Si -0.10 -2.90 -0.06", "Ti 1.16 1.97 -2.12", "Ti -1.19 2.00 2.13", "Ti 1.16 -2.13 2.10", "Si 1.20 3.32 2.11", "Si -1.21 3.32 -2.13", "Si 3.57 0.63 -2.15", "Si -3.59 0.64 2.14", "Si 1.18 -3.45 -2.16", "Si -1.20 -3.46 2.13", "Si 3.60 -0.78 2.15", "Si -3.59 -0.78 -2.16", "Si -0.01 1.25 4.26", "Si -0.10 -1.48 -4.19", "Si -0.01 1.24 -4.29", "Si 0.00 -1.40 4.27"], "highest_saddle": ["Al 0.00 0.00 0.00", "Si 1.30 0.31 2.16", "Si -1.23 0.41 -2.21", "Si 0.02 2.57 0.00", "Si 0.21 -2.56 0.07", "Si 1.22 -1.16 -2.04", "Si -2.47 0.97 0.02", "Si -1.13 -1.21 2.11", "Si 2.54 0.98 -0.01", "Ti -1.14 1.62 2.08", "Ti 1.20 1.61 -2.10", "Si -2.40 -1.97 -0.09", "Si 2.58 -1.82 0.13", "Ti 1.28 -2.49 2.24", "Si -1.18 2.95 -2.14", "Si 1.23 2.95 2.15", "Si -3.56 0.30 2.14", "Si 3.62 0.28 -2.13", "Si -3.54 -1.09 -2.14", "Si 0.05 0.84 4.22", "Si 0.03 0.91 -4.26", "Ti -1.13 -4.05 -1.17", "Ti -2.37 3.71 0.00", "Ti 2.43 3.69 0.02", "Si 3.67 -1.12 2.21", "Ti -3.57 1.66 -2.12"]}, "warnings_in_any_run_including_those_set_aside": {"cutoff_below_recommended": "The cutoff of 420 eV is below the recommended 500 eV.", "neb_electronic_states": "The barrier may be based on energies from two different electronic states.", "neb_end_point": "The last end point is at least 1.599 eV higher than another geometry on the same side of the energy maximum, so the barrier from this end point is underestimated.", "barrier_in_doubt": "The path is highest at an end point, so it has no barrier, to the accuracy of force_tolerance."}, "run_times": ["a stretch of the search, which is many r²SCAN relaxations and elastic bands, in our DFT code, 7 runs (95 atoms): 5,131 to 7,012 s each on 16 vCPUs (AMD EPYC).", "r²SCAN single point, at the higher cutoff and on the finer mesh, in our DFT code, 8 runs (95 atoms): 144 to 182 s each on 16 vCPUs (AMD EPYC)."]}